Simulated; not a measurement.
{"formula": "TiNiH3", "space_group": "Cmcm", "property": "plasma frequency and Fermi velocity", "method": {"name": "r²SCAN", "program": "The DFT code and BoltzTraP2 26.3.1", "known_error": "In our tests on 28 metals, its plasma frequencies missed the measured ones by 13% in the median and were mostly too high, most of all in the magnets Fe and FeSn, at 1.7 and 2.6 times the measured."}, "notes": ["BoltzTraP2 interpolated the bands from 478 irreducible k-points. The sums over the Fermi surface are at 300 K, without spin–orbit coupling. The plasma frequency is Drude's, unscreened. All electrons are taken to have one mean free path λ, which isn't calculated. Correlations that make electrons heavier are left out."], "values": {"plasma_frequency_eV": 3.55, "rms_fermi_velocity_1e5_m_per_s": 3.19, "resistivity_times_mean_free_path_1e-16_ohm_m2": 13.4, "lowest_plasma_frequency_eV": 3.22, "highest_plasma_frequency_eV": 3.78, "resistivity_times_mean_free_path_along_best_axis_1e-16_ohm_m2": 12.5, "resistivity_times_mean_free_path_along_worst_axis_1e-16_ohm_m2": 14.7}, "structure": {"cell": {"a": 3.283, "b": 9.977, "c": 4.151}, "sites": [["Ti", "4c", 0, 0.1433, 0.25], ["Ni", "4c", 0, 0.4306, 0.25], ["H", "4c", 0, 0.9359, 0.25], ["H", "8f", 0, 0.3106, 0.5091]], "relaxed_in": "r²SCAN", "starting_structure": "a calculated one, made by putting other elements into a structure from the Materials Project or the Crystallography Open Database and relaxing it with the learned potential PET-OMat"}, "ground_state": {"method": "r²SCAN", "program": "dft", "energy_above_hull_meV_per_atom": 0, "magnetic_order": "none"}, "notes_on_the_results": {"notes": ["The plasma frequency is 3.78 eV along a, 3.63 along c and 3.22 along b, with a root mean square of 3.55. On their own k-mesh, these sums have 0.32 states per eV and atom at the Fermi level.", "The resistivity times λ is 12.5 × 10⁻¹⁶ Ω m² along a, 13.2 along c and 14.7 along b, with a harmonic mean of 13.4."]}, "run_times": {"this_property": ["r²SCAN single point with band energies (10 atoms, 648 k-points, bands at 192 k-points): 13 s on 4 vCPUs (Intel Xeon).", "r²SCAN single point with band energies, 2 runs (10 atoms, 648 k-points): 6 s (bands at 320 k-points) and 7 s (bands at 478 k-points) on 16 vCPUs.", "BoltzTraP2, band interpolation and Boltzmann transport, 2 runs (10 atoms, 5 bands): 3 s (192 irreducible k-points) and 3 s (478 irreducible k-points) on 4 vCPUs (AMD EPYC).", "Together these used 4.7 vCPU-minutes."]}}